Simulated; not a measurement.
{"formula": "Mg3Ir3Zn2B", "space_group": "P-62m", "property": "plasma frequency and Fermi velocity", "method": {"name": "r²SCAN", "program": "The DFT code and BoltzTraP2 26.3.1", "known_error": "In our tests on 28 metals, its plasma frequencies missed the measured ones by 13% in the median and were mostly too high, most of all in the magnets Fe and FeSn, at 1.7 and 2.6 times the measured."}, "notes": ["BoltzTraP2 interpolated the bands from 168 irreducible k-points. The sums over the Fermi surface are at 300 K, without spin–orbit coupling. The plasma frequency is Drude's, unscreened. All electrons are taken to have one mean free path λ, which isn't calculated. Correlations that make electrons heavier are left out."], "structure": {"cell": {"a": 6.891, "c": 2.986}, "sites": [["Mg", "3f", 0.3813, 0, 0], ["Ir", "3g", 0.7557, 0, 0.5], ["Zn", "2d", "1/3", "2/3", 0.5], ["B", "1a", 0, 0, 0]], "relaxed_in": "r²SCAN", "starting_structure": "a calculated one from the Alexandria database"}, "values": {"plasma_frequency_eV": 3.66, "rms_fermi_velocity_1e5_m_per_s": 6.46, "resistivity_times_mean_free_path_1e-16_ohm_m2": 24.7, "lowest_plasma_frequency_eV": 3.43, "highest_plasma_frequency_eV": 4.09, "resistivity_times_mean_free_path_along_best_axis_1e-16_ohm_m2": 18.0, "resistivity_times_mean_free_path_along_worst_axis_1e-16_ohm_m2": 30.4}, "ground_state": {"method": "r²SCAN", "program": "dft", "energy_above_hull_meV_per_atom": 29, "magnetic_order": "none"}, "notes_on_the_results": {"notes": ["The plasma frequency is 3.43 eV in the ab plane and 4.09 along c, with a root mean square of 3.66. On their own k-mesh, these sums have 0.17 states per eV and atom at the Fermi level.", "The resistivity times λ is 30.4 × 10⁻¹⁶ Ω m² in the ab plane and 18.0 along c, with a harmonic mean of 24.7."]}, "run_times": {"this_property": ["r²SCAN single point with band energies, 2 runs (9 atoms, 468 k-points): 18 s (bands at 72 k-points) and 29 s (bands at 168 k-points) on 4 vCPUs (AMD EPYC).", "r²SCAN single point with band energies (9 atoms, 468 k-points, bands at 320 k-points): 19 s on 16 vCPUs (AMD EPYC).", "BoltzTraP2, band interpolation and Boltzmann transport, 2 runs (9 atoms, 4 bands): 6 s (72 irreducible k-points) and 6 s (168 irreducible k-points) on 4 vCPUs (AMD EPYC).", "Together these used 9.0 vCPU-minutes."]}}